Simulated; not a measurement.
{"formula": "NaPuBr6", "space_group": "R-3", "property": "magnetic ground state among collinear orders", "method": {"name": "r²SCAN+U (U = 1 eV on Pu)", "program": "dft", "known_error": "Our tests don't give its error for the magnetic order of a compound of Np or Pu, and it can choose the wrong order, or give one to a crystal that really has none."}, "notes": ["The moments are spins alone, and a site's is that within a sphere whose radius is about 0.4 of its atom's shortest bond.", "The values with spin–orbit coupling rest on a further run, with no atom moved and the spins started along c. All the others leave it out. A small change in an actinide's spin doesn't show that the coupling matters little.", "The moments on plutonium are the spins alone, without the orbital moment, which opposes the spin and is usually as large or larger. The real moments on plutonium, and their order, may be quite different, or they may vanish."], "caution": "Some of these results are doubtful; see the notes after them.", "values": {"magnetic_order": "antiferromagnetic", "kind_of_order_is_decided_in_this_method": true, "net_moment_μB_per_formula_unit": 0.0, "site_moments_μB": {"Pu": [3.74, -3.74], "Br": [0.12, -0.12]}, "with_spin_orbit": {"sizes_of_spin_moments_μB": {"Pu": 3.46}}, "without_it_on_the_same_k_points": {"sizes_of_spin_moments_μB": {"Pu": 3.74}}, "list_of_orders": [{"order": "the ground state's order (spins opposed in 2/3 of the Pu–Pu pairs at 6.97 Å and 2/3 at 7.60 Å)", "energy_meV_per_magnetic_atom": -4.5}, {"order": "spins opposed in 2/3 of the Pu–Pu pairs at 6.97 Å and 1/3 at 7.60 Å", "energy_meV_per_magnetic_atom": -4.0}, {"order": "spins opposed in none of the Pu–Pu pairs at 6.97 Å and all at 7.60 Å", "energy_meV_per_magnetic_atom": -2.6}, {"order": "parallel spins", "energy_meV_per_magnetic_atom": 0}]}, "structure": {"cell": {"a": 6.97, "c": 19.338}, "sites": [["Na", "3a", 0, 0, 0], ["Pu", "3b", 0, 0, 0.5], ["Br", "18f", 0.0197, 0.3254, 0.4196]], "relaxed_in": "r²SCAN+U (U = 1 eV on Pu)", "starting_structure": "a calculated one from the Alexandria database"}, "ground_state": {"method": "r²SCAN+U", "program": "dft", "energy_above_hull_meV_per_atom": 103}, "notes_on_the_results": {"notes": ["By their coarse meshes of k-points, the list's energies can be several meV off.", "Spins are opposed in 2/3 of the Pu–Pu pairs at 6.97 Å and in 2/3 at 7.60 Å. The spins form alternating (012) layers, 5.1 Å apart. With its spins parallel, the net moment is 3.00 μB per formula unit, which counts the spin outside the spheres too.", "This is the lowest state found from four collinear starts. The list's distances and energies, per Pu, are from rougher runs with fewer k-points, on the structure relaxed from parallel spins. With the full k-points, and relaxed only where that promised a gain, this state lies 4.5 meV per Pu below parallel spins. Relaxing this order promised next to no gain, so its structure is the one to which the parallel start relaxed.", "The electrons with a U may settle in several states, and this is the lowest that a search found in this cell."]}}